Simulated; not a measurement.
{"formula": "La3Ni13B2", "space_group": "P6/mmm", "property": "dilute substitutional solute", "of": {"solute": "Ti"}, "method": {"name": "r²SCAN supercell, relaxed in a fixed cell and corrected for its strain", "program": "dft", "known_error": "In pure non-magnetic metals, plain r²SCAN missed 22 measured heats of solution by 0.13 eV on average and up to 0.5, 32 changes of volume by 0.6 Å³ and up to 3.8, with transition metals' the worst, and 18 bindings with a vacancy by 0.07 eV and up to 0.2, and all three heats at saturation were 0.3 to 0.7 eV too high; no compound was checked; no magnet was checked in this functional."}, "notes": ["One atom of Ti took the place of one of La or Ni or B in an antiferromagnetic supercell of 108 atoms that repeats every 8.7 Å, and the atoms were relaxed in the fixed cell. Each of six unlike sites was calculated.", "An element's sites are numbered in the order in which the structure lists them."], "caution": "The crystal's structure or ground state is in some doubt; see the notes after the results.", "structure": {"cell": {"a": 5.039, "c": 10.859}, "sites": [["La", "1a", 0, 0, 0], ["La", "2e", 0, 0, 0.3277], ["Ni", "3g", 0.5, 0, 0.5], ["Ni", "4h", "1/3", "2/3", 0.3192], ["Ni", "6i", 0.5, 0, 0.1319], ["B", "2c", "1/3", "2/3", 0]], "relaxed_in": "r²SCAN", "starting_structure": "a calculated one from the Materials Project"}, "values": {"replaces": "La", "site": ["La", "1a", 0, 0, 0], "heat_of_solution_from_its_element_eV": -0.54, "chemical_potential_of_the_replaced_atom_for_that_heat_from_its_element_eV": -1.03, "replaces_at_saturation": "Ni", "site_at_saturation": ["Ni", "4h", "1/3", "2/3", 0.3192], "heat_of_solution_at_saturation_eV": 1.07, "change_of_volume_Å3_per_solute_atom": -11.3}, "ground_state": {"method": "r²SCAN", "program": "dft", "energy_above_hull_meV_per_atom": 5, "magnetic_order": "antiferromagnetic", "kind_of_order_is_decided_in_this_method": false}, "notes_on_the_results": {"notes": ["Its heat of solution on La1 is −0.54 eV, counted from ω-Ti (space group P6/mmm, lower in r²SCAN than its usual form), so dissolving it gives off heat. That is for the growth of the host that favours the solute most, with a chemical potential, counted from the element at 0 K, of −1.03 eV for La, in equilibrium with solid LaNi₅, solid LaNi₄B (structure by analogy) and solid LaNi₁₂B₆ from the Materials Project. The heat would be −0.40 eV on Ni2, −0.29 eV on Ni1, 0.24 eV on La2, 0.68 eV on Ni3 and 1.32 eV on B, in the growth that favours each. So those differences needn't be site preferences. The Ti prefers the site of La1 to that of Ni2 by 0.20 eV where the host is grown poorest in La, and the site of Ni2 to that of La1 by 0.14 eV where it is poorest in Ni or B. At saturation the heat on Ni2 is 1.07 eV, with chemical potentials, counted from the elements at 0 K, of −1.47 eV for Ti and −0.13 eV for Ni, in equilibrium with solid LaNi₄B (structure by analogy), solid TiNi₃ from the Materials Project and solid LaNi₃B from the Materials Project. That heat depends on how stable solid LaNi₄B really is, for which only a predicted structure was used. The higher the heat at saturation, the less dissolves.", "With the Ti on La1, relaxing moves the nearest atoms: 12 Ni by 0.10 Å inwards; 6 B by 0.05 Å inwards. The Ti stays on the site, and as nearest neighbours has 12 Ni at 2.80 Å and 6 B at 2.86 Å. By the cell's stress and the host's bulk modulus, each atom of Ti would shrink the crystal by 11.3 Å³, or 85% of a mean atom's volume. For the fixed cell's strain, 0.03 eV has been taken off its energy there. For a large misfit, larger cells changed the heats by up to 0.2 eV in our three tests, and may change them by more. The Ti has next to no moment.", "On Ni2 the Ti would change the volume by +6.1 Å³, has a moment of 0.16 μB, and has 9 Ni at 2.43 to 2.69 Å and 3 La at 3.14 Å. On Ni1 it would change the volume by +6.3 Å³, has a moment of 0.15 μB, and has 8 Ni at 2.46 to 2.51 Å. On La2 it would change the volume by −9.1 Å³, has a moment of 0.51 μB, and has 18 Ni at 2.65 to 3.53 Å and 1 La at 3.46 Å. On Ni3 it would change the volume by +7.3 Å³, has a moment of 0.13 μB, and has 2 B at 2.31 Å and 6 Ni at 2.38 to 2.53 Å. On B it would change the volume by +13.9 Å³, has next to no moment, and has 6 Ni at 2.30 Å and 3 B at 2.70 Å.", "No site between the atoms was calculated. Each cell was relaxed again after the Ti had been pushed 0.3 Å off its place, so that no symmetry could hold it. That gained no more than 0.02 eV. A lower form may still have been missed. Zero-point motion and the entropy of vibrations are left out.", "The remaining notes are on the crystal's structure and ground state.", "The magnetic order is undecided, since the lowest states are too close to rank with confidence. DFT often gives a metal weak moments that the real one lacks, so this one's may not be real."]}, "run_times": {"this_property": ["Choice of a supercell: 1 s on 16 vCPUs (Intel Xeon).", "r²SCAN single point, 20 runs (spin-polarised): from 40 s (36 atoms, 441 k-points) to 9.7 min (108 atoms, 147 k-points) on 16 vCPUs, summing to 84 min.", "r²SCAN single point (108 atoms, 147 k-points, spin-polarised): 7.7 min on 32 vCPUs (AMD EPYC).", "r²SCAN relaxation in a fixed cell, 18 runs (108 atoms, 18 k-points, spin-polarised): from 2.3 min (4 steps) to 21 min (6 steps) on 16 vCPUs (AMD EPYC), summing to 2.0 h.", "Together these used 58 vCPU-hours.", "Its runs, timed or not, include those on the perfect crystal, but not any shared ones behind its elements' energies and its competing phases."]}}